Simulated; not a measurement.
{"formula": "Ba4TiP4", "space_group": "P4_2/nmc", "property": "Bader charges", "method": {"name": "r²SCAN+rVV10, with Bader's analysis of the density", "program": "our DFT code", "known_error": "In our tests on over 100 crystals, our DFT code's and VASP's mean charges of an element differed by 0.01 e in the median, and by about 0.3 e at most, in perchlorates, where our DFT code's match a calculation with all the electrons."}, "notes": ["A Bader charge is not an oxidation state: in a salt it's usually smaller, and in an alloy it also counts how the atoms share the space.", "Our own script averages the atoms' charges, and gives any maximum of the density on a bond between two like atoms of a non-metal or metalloid to those atoms."], "caution": "The crystal's structure or ground state is in some doubt; see the notes after the results.", "structure": {"origin_choice": 2, "cell": {"a": 9.15, "c": 6.826}, "sites": [["Ba", "8g", 0.25, 0.0245, 0.5806], ["Ti", "2a", 0.75, 0.25, 0.75], ["P", "8g", 0.25, 0.5318, 0.0547]], "relaxed_in": "r²SCAN+rVV10", "starting_structure": "a calculated one from the Alexandria database"}, "values": {"mean_charges_e": {"Ba": 1.34, "Ti": 1.49, "P": -1.71}, "mean_basin_volumes_Å3": {"Ba": 29.5, "Ti": 10.8, "P": 39.2}}, "ground_state": {"method": "r²SCAN+rVV10", "program": "our DFT code", "energy_above_hull_meV_per_atom": 25, "magnetic_order": "none"}, "notes_on_the_results": {"notes": ["The remaining notes are on the crystal's structure and ground state.", "The crystal lies 25 meV per atom above another structure of this formula, a measured one (COD 1536172) in space group P-43n.", "At its size, the gap in r²SCAN+rVV10 is typically 20 to 40% too narrow, by our tests, and can be under half the real one."]}, "run_times": {"this_property": ["Our DFT code, r²SCAN+rVV10 single point with Bader charges (18 atoms, 72 k-points): 42 s on 4 vCPUs (AMD EPYC)."]}}